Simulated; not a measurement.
{"film": "amorphous TiO₂", "guest": "Ru", "charge": "+4", "method": "Plane-wave PAW DFT in our DFT code, at Γ, in fixed periodic cells with one added atom of the guest. Many starts were proposed by a learned potential, and r²SCAN found every structure here, with a cutoff of 330 eV, coarse grids and a held total spin. Energies are single points at those structures, with a free spin and the program's search for lower electronic states, in r²SCAN, r²SCAN+rVV10 and PBEsol at 570 eV, and in HSE06 and DD-PBE0 at 510 eV. (The cutoffs are smooth, and the program's warnings quote their upper ends, 10% higher.) Another method may prefer another site, spin or path than r²SCAN's. DD-PBE0 is PBE0 with 1/ε∞ of exact exchange, here 0.18. A full shell with a wide gap was tested for a magnetic state only in r²SCAN. There is no spin–orbit coupling, and no thermal or zero-point term. A cell's highest filled and lowest empty Kohn–Sham levels are given where they lie at the guest, shifted for its images, which can put them outside the gap.", "cells": "The film is modelled by 6 periodic cells, with no surface, which were chosen from 8 for a low energy and a wide gap. First the learned potential PET-MAD-S 1.6 quenched them from the melt at a median rate of about 50 K/ps, with springs to keep hot anions from pairing. r²SCAN, in an earlier build of our DFT code, then aged each by keeping whichever of over 100 local disturbances lowered it, and r²SCAN+rVV10 relaxed it to zero stress. This record uses 3 of them.", "check_against_measurements": "This film and charge haven't been checked. In the method's main check, which it missed, singly charged ions' barriers in SiO₂ and As₂Se₃ were about a quarter too low. Six looser comparisons were from 56% too low to 31% too high, and four disputed or doubtful measurements were missed by factors of 2 to 9.", "known_errors": "Cells' barriers scatter by a median 21% of their mean. A missed chain leaves a barrier too high, and a missed site too low. Searched twice as hard from another seed, 11 barriers under 2.8 eV moved by a mean of 7% (37% at worst). Higher ones are usually too high: 11 moved by a mean of 12% (39% at worst), mostly downwards. The RPA, at r²SCAN's structures, differed from 113 full shells' barriers by a mean of 4%, and VASP's r²SCAN from 14 barriers by 1%. In cells four times as large, 9 barriers at charge +1 moved by a mean of 1.4%, and 3 other saddles weren't found again. Real films have rarer and deeper traps, and other defects, than a few small cells do.", "film_alone": {"atoms_in_a_cell": {"O": 72, "Ti": 36}, "density_g_per_cm3": 3.83, "r²SCAN_permittivity_at_Γ_as_a_median_of_three_cells": {"static": 33.0, "optical": 5.44}, "gap_at_Γ_eV": {"r²SCAN": 3.01, "r²SCAN+rVV10": 3.01, "PBEsol": 2.63, "HSE06": 4.2, "DD-PBE0": 4.3}}, "definitions": "A cell's barrier is the highest top on the lowest chain of hops found that takes the guest from its lowest site to a site at least 10 Å away, and counts from the lowest site. The search, in r²SCAN, pulled the guest from the low sites in many directions, ran elastic bands between some of them, converged the saddles that mattered, and relaxed to both sides of each. The other methods were run only at the first site and r²SCAN's one or two highest tops, so they can miss their own highest. It's that atom's own barrier, with no field and no other defect. The charge is the whole cell's, and the barrier has no correction for its images. The film's strain energy is that of its atoms as they stand, with the guest taken away, over the untouched film. Its lasting change compares the last site with the first, each emptied and relaxed. Two of the film's atoms count as bonded up to 0.33 Å over their covalent radii's sum, unless both are Si, Ge, B or P and they share two or more N, O or C neighbours. A bond is listed as broken or made only if their distance also changes by over 0.5 Å, and a metal's contacts with metals, Si or Ge aren't listed.", "this_charge's_mean_energy_over_the_stablest_at_mid-gap_eV": {"r²SCAN": 0.0, "HSE06": 0.0}, "methods_spread_percent_of_r²SCAN's": 10, "methods_agree_on_the_cells'_order": false, "rates": {"about": "log₁₀ of the rate a second of such a move, from each method's mean barrier, with an assumed prefactor of 10¹³ a second, no field, and the film and the charge unchanged. An error of 0.2 eV is 1.5 powers of ten at 400 °C.", "100 °C": {"r²SCAN": -31.6, "r²SCAN+rVV10": -32.1, "PBEsol": -27.8, "HSE06": -30.9, "DD-PBE0": -30.4, "r²SCAN's_slowest_and_fastest_cells": [-32.8, -30.6]}, "400 °C": {"r²SCAN": -11.7, "r²SCAN+rVV10": -12.0, "PBEsol": -9.6, "HSE06": -11.3, "DD-PBE0": -11.0, "r²SCAN's_slowest_and_fastest_cells": [-12.4, -11.2]}}, "by_cell": {"cell 1": {"search": "7 paths that a learned potential proposed, 205 pulls and 14 bands met 181 sites and 26 converged saddles, in 10,270 force calls, of which the last 5,203 gained little or nothing.", "r²SCAN": {"lowest_site": {"film's_bonds_changed": {"broken": {"Ti–O": 5}, "made": {"Ti–O": 5}}, "guest's_Bader_charge_e": 1.83, "cell's_moment_μB": 2.0, "guest's_Hirshfeld_moment_μB": 1.28, "highest_filled_level": {"over_the_film's_valence_edge_eV": 0.95, "share_on_the_guest": 0.55}, "lowest_empty_level": {"over_the_film's_valence_edge_eV": 2.06, "share_on_the_guest": 0.51}, "film's_strain_energy_eV": 6.88}, "highest_top": {"distance_from_the_lowest_site_Å": 6.8, "film's_bonds_changed_since_then": {"broken": {"Ti–O": 8}, "made": {"Ti–O": 8}}, "neighbours_Å": "O 1.88, O 1.95, O 1.98, O 2.04, O 2.10, O 2.34", "guest's_Bader_charge_e": 1.81, "cell's_moment_μB": 2.0, "guest's_Hirshfeld_moment_μB": 1.32, "highest_filled_level": {"over_the_film's_valence_edge_eV": 0.48, "share_on_the_guest": 0.63}, "lowest_empty_level": {"over_the_film's_valence_edge_eV": 1.56, "share_on_the_guest": 0.49}, "film's_strain_energy_eV": 9.21}, "hops": [{"top_eV": 2.81, "next_site_eV": 0.4, "neighbours_there_Å": "O 1.84, O 1.96, O 2.06, O 2.14, O 2.14, O 2.16", "guest_moves_Å": 3.7, "film's_largest_move_Å": 1.1, "lesser_sites_passed": 5}, {"top_eV": 2.26, "neighbours_at_the_top_Å": "O 1.83, O 1.84, O 2.02, O 2.03, O 2.21", "next_site_eV": 0.88, "guest_moves_Å": 1.7, "film's_largest_move_Å": 2.5, "lesser_sites_passed": 6}, {"top_eV": 2.44, "neighbours_at_the_top_Å": "O 1.73, O 1.96, O 1.96, O 2.14, O 2.47", "next_site_eV": 1.18, "neighbours_there_Å": "O 1.84, O 1.86, O 2.01, O 2.04, O 2.10, O 2.61", "guest_moves_Å": 2.5, "film's_largest_move_Å": 0.8, "lesser_sites_passed": 2}, {"top_eV": 3.2, "neighbours_at_the_top_Å": "O 1.69, O 2.00, O 2.00, O 2.15, O 2.20", "next_site_eV": 0.71, "neighbours_there_Å": "O 1.85, O 1.91, O 2.00, O 2.02, O 2.05, O 2.66", "guest_moves_Å": 3.1, "film's_largest_move_Å": 2.5, "lesser_sites_passed": 5}, {"top_eV": 3.39, "neighbours_at_the_top_Å": "O 1.88, O 1.95, O 1.98, O 2.04, O 2.10, O 2.34", "next_site_eV": 1.4, "neighbours_there_Å": "O 1.92, O 1.97, O 1.99, O 2.06, O 2.09, O 2.09", "guest_moves_Å": 2.6, "film's_largest_move_Å": 2.5, "lesser_sites_passed": 4}, {"top_eV": 2.85, "neighbours_at_the_top_Å": "O 1.89, O 1.91, O 2.02, O 2.17, O 2.21, O 2.57", "next_site_eV": 0.01, "neighbours_there_Å": "O 1.88, O 1.96, O 2.00, O 2.01, O 2.02, O 2.15", "guest_moves_Å": 4.1, "film's_largest_move_Å": 1.3, "lesser_sites_passed": 3}], "film's_bonds_changed_at_the_end": {"broken": {"Ti–O": 2}, "made": {"Ti–O": 2}}, "lasting_change_in_the_film_eV": 0.0}}, "cell 2": {"search": "321 pulls and 27 bands met 234 sites and 24 converged saddles, in 15,949 force calls, of which the last 5,390 gained little or nothing.", "r²SCAN": {"lowest_site": {"film's_bonds_changed": {"broken": {"Ti–O": 1}}, "neighbours_Å": "O 1.92, O 1.96, O 1.97, O 2.00, O 2.11, O 2.25", "guest's_Bader_charge_e": 1.93, "cell's_moment_μB": 2.0, "guest's_Hirshfeld_moment_μB": 1.47, "highest_filled_level": {"over_the_film's_valence_edge_eV": 0.74, "share_on_the_guest": 0.64}, "lowest_empty_level": {"over_the_film's_valence_edge_eV": 1.64, "share_on_the_guest": 0.59}, "film's_strain_energy_eV": 5.77, "atoms_within_3.6_Å_of_the_guest_xyz": "O -0.63 -0.64 -1.69; O 0.39 0.75 1.76; O 1.52 0.29 -1.21; O 0.92 -1.75 0.27; O -0.37 2.05 -0.35; O -1.72 -0.75 1.25; O 2.81 0.08 0.78; Ti 2.74 -1.25 -0.58; Ti 0.92 -0.51 -2.90; Ti -0.30 2.80 1.35; O -1.49 -2.85 -0.63; Ti -1.71 0.28 2.80; Ti 2.21 0.49 2.51; Ti -0.60 2.50 -2.23; O -1.98 2.00 1.92; Ti 0.20 -3.44 0.29; O -2.09 1.39 -2.40"}, "highest_top": {"distance_from_the_lowest_site_Å": 3.6, "film's_bonds_changed_since_then": {"broken": {"Ti–O": 6}, "made": {"Ti–O": 5}}, "neighbours_Å": "O 1.75, O 1.90, O 1.95, O 2.00", "guest's_Bader_charge_e": 1.74, "cell's_moment_μB": 2.0, "guest's_Hirshfeld_moment_μB": 1.34, "highest_filled_level": {"over_the_film's_valence_edge_eV": 0.87, "share_on_the_guest": 0.61}, "lowest_empty_level": {"over_the_film's_valence_edge_eV": 2.03, "share_on_the_guest": 0.48}, "film's_strain_energy_eV": 8.63}, "hops": [{"top_eV": 1.9, "neighbours_at_the_top_Å": "O 1.92, O 1.95, O 1.96, O 2.05, O 2.32, O 2.58", "next_site_eV": 0.77, "neighbours_there_Å": "O 1.88, O 1.97, O 1.98, O 2.09, O 2.12, O 2.16", "guest_moves_Å": 2.0, "film's_largest_move_Å": 0.9, "lesser_sites_passed": 2}, {"top_eV": 3.23, "neighbours_at_the_top_Å": "O 1.75, O 1.90, O 1.95, O 2.00", "next_site_eV": 1.26, "neighbours_there_Å": "O 1.85, O 1.93, O 1.93, O 2.03, O 2.12, O 2.13, Ti 2.49", "guest_moves_Å": 2.7, "film's_largest_move_Å": 1.4, "lesser_sites_passed": 3}, {"top_eV": 2.29, "top_is": "the highest point of a pull or a band, as no saddle converged", "next_site_eV": 1.3, "guest_moves_Å": 1.8, "film's_largest_move_Å": 1.1, "lesser_sites_passed": 1}, {"top_eV": 2.78, "top_is": "the highest point of a pull or a band, as no saddle converged", "neighbours_at_the_top_Å": "O 1.67, O 1.96, O 2.17, O 2.31, O 2.40, O 2.54", "next_site_eV": 1.32, "neighbours_there_Å": "O 1.72, O 2.02, O 2.02, O 2.05, O 2.09, O 2.51", "guest_moves_Å": 4.0, "film's_largest_move_Å": 4.1, "lesser_sites_passed": 5}, {"top_eV": 2.97, "neighbours_at_the_top_Å": "O 1.73, O 2.00, O 2.05, O 2.06, O 2.10, Ti 2.49, O 2.55", "next_site_eV": 1.26, "neighbours_there_Å": "O 1.80, O 1.95, O 1.98, O 2.01, O 2.11, O 2.13, Ti 2.57", "guest_moves_Å": 1.8, "film's_largest_move_Å": 2.6, "lesser_sites_passed": 2}, {"top_eV": 3.19, "neighbours_at_the_top_Å": "O 1.84, O 1.99, O 2.00, O 2.01, O 2.06, Ti 2.52, O 2.60, O 2.71", "next_site_eV": 2.3, "neighbours_there_Å": "O 1.81, O 1.97, O 2.00, O 2.01, O 2.02, O 2.15", "guest_moves_Å": 2.7, "film's_largest_move_Å": 0.7, "lesser_sites_passed": 4}], "film's_bonds_changed_at_the_end": {"broken": {"Ti–O": 10}, "made": {"Ti–O": 6}}, "lasting_change_in_the_film_eV": 1.02}}}, "doubts": ["Some of these results are doubtful; see the notes after them."], "notes_on_the_results": {"doubts": ["In cell 1 the guest leaves the film damaged, so a lower way probably exists, which may be a collective one.", "In the single step over the highest top in cell 1, one of the film's atoms moves 2.5 Å, and the guest only 0.1 Å. That may be what frees the guest, or a lower chain may avoid it.", "In cell 2 the guest leaves the film damaged, so a lower way probably exists, which may be a collective one."]}, "run_times": ["further relaxations at one charge, in r²SCAN at the searches' cutoff, in our DFT code, 3 runs (109 atoms): 121 to 194 s each on one H200.", "a stretch of the search for hops, in r²SCAN at the searches' cutoff, in our DFT code, 6 runs (109 atoms): 538 to 3,055 s each on one H200.", "searches for saddles and their ends with a learned potential, and not DFT, 6 runs (109 atoms): 879 to 1,070 s each on one shared H100.", "saddles from proposed paths, in r²SCAN at the searches' cutoff, in our DFT code (109 atoms): 376 s on one H200.", "bands that could complete a lower chain, in r²SCAN at the searches' cutoff, in our DFT code, 3 runs (109 atoms): 97 to 212 s each on one H100.", "single points in r²SCAN, with the search for lower states, in our DFT code, 12 runs (108 to 109 atoms): 91 to 3,843 s each on 8 vCPUs (AMD EPYC, Intel Xeon).", "single points in r²SCAN, then r²SCAN+rVV10, then PBEsol, with the search for lower states, in our DFT code, 9 runs (109 atoms): 300 to 1,260 s each on 8 vCPUs (AMD EPYC, Intel Xeon).", "single points in HSE06, then DD-PBE0, with the search for lower states, in our DFT code, 9 runs (109 atoms): 27 to 120 s each on one H200.", "relaxations of the film with the guest taken out, in r²SCAN at the searches' cutoff, in our DFT code, 3 runs (108 atoms): 240 to 337 s each on 4 vCPUs (AMD EPYC)."]}